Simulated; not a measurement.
{"formula": "In3Ga2Sn3", "space_group": "Immm", "property": "Bader charges", "method": {"name": "r²SCAN, with Bader's analysis of the density", "program": "our DFT code", "known_error": "In our tests on over 100 crystals, our DFT code's and VASP's mean charges of an element differed by 0.01 e in the median, and by about 0.3 e at most, in perchlorates, where our DFT code's match a calculation with all the electrons."}, "notes": ["A Bader charge is not an oxidation state: in a salt it's usually smaller, and in an alloy it also counts how the atoms share the space.", "Our own script averages the atoms' charges, and gives any maximum of the density on a bond between two like atoms of a non-metal or metalloid to those atoms.", "Electrons between the atoms, as in an electride, count as an atom's unless the density has a maximum there.", "The values leave out spin–orbit coupling.", "The remaining notes are on the crystal's structure and ground state.", "r²SCAN puts grey tin, the reference for Sn, about 0.1 eV per atom too far below white tin, the metal (against the real difference in Mehl et al., arXiv:2010.07168). So a metal's formation energy can be about 0.1 eV too high for each Sn atom, as our fit to measured intermetallics also finds, with a wide scatter. That changes its energy above the hull only where elemental Sn is a competing phase."], "structure": {"cell": {"a": 4.786, "b": 4.936, "c": 16.69}, "sites": [["In", "2a", 0, 0, 0], ["In", "4j", 0.5, 0, 0.1337], ["Ga", "4i", 0, 0, 0.2478], ["Sn", "2c", 0.5, 0.5, 0], ["Sn", "4j", 0.5, 0, 0.3596]], "relaxed_in": "r²SCAN", "starting_structure": "a calculated one from the Alexandria database"}, "values": {"mean_charges_e": {"In": 0.14, "Ga": -0.09, "Sn": -0.07}, "mean_basin_volumes_Å3": {"In": 24.6, "Ga": 20.7, "Sn": 27.4}}, "ground_state": {"method": "r²SCAN", "program": "our DFT code", "energy_above_hull_meV_per_atom": 131, "magnetic_order": "none"}, "run_times": {"this_property": ["Our DFT code, r²SCAN single point with Bader charges (8 atoms, 480 k-points): 29 s on 4 vCPUs (AMD EPYC)."]}}